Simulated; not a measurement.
{"reaction": "MoHI3 → MoI2 + HI", "what": "Reductive elimination of H–I from hydridotriiodomolybdenum, in the gas", "about": "Each species is calculated as one uncharged molecule in vacuum, in its lowest form found, whatever its form in a real solid, liquid or vapour. Molecules are chosen to fill series, and some have never been made.", "series": ["Reductive elimination of H–X from MoHX3, in the gas"], "method": {"program": "The DFT code, in Gaussian basis sets, with all electrons and scalar relativity (X2C).", "structures": "Shapes, conformers and spins were searched with the learned potential OrbMol-v2. The lowest few of each spin were then relaxed in PBE0-D3(BJ), which also gave the harmonic vibrations. That used x2c-TZVPPall on C and H, and the energies' basis on other atoms.", "energies": "Single points on those structures, each with a search for lower electronic states, in x2c-TZVPPall (quadruple zeta from K on) with added diffuse functions, and with no counterpoise correction. Open shells are unrestricted, and so is a singlet where that lowers it. Each species has the spin that is lowest in ωB97M-V, which is the main method. ωB97M(2) is a double hybrid. Its second-order term can fail badly for a partly filled d shell, above all in the first row.", "CCSD(T)": "On restricted Hartree–Fock orbitals, in x2c-TZVPPall, plus MP2's change on going to x2c-QZVPPall with added diffuse functions. Hf to Hg instead have cc-pwCVTZ-PP and cc-pwCVQZ-PP, with core potentials. The valence is correlated, with any shells just under it, and the rest is frozen. It isn't extrapolated to a complete basis. Where CCSD(T)'s reference wasn't Hartree–Fock's lowest determinant, both runs of MP2 kept that reference, by maximum overlap. ", "thermal_terms": "An ideal gas at 1 bar, of rigid rotors with PBE0-D3(BJ)'s unscaled harmonic vibrations. The entropy of modes under about 100 cm⁻¹ is damped by Grimme's formula. Only one conformer counts, so entropies and free energies of floppy molecules are rough. All the methods share these terms, and the spin–orbit shift.", "charges_and_bond_orders": "Intrinsic charges and spin populations come from the DFT code's own form of intrinsic atomic orbitals, and bond orders are Wiberg–Mayer indices in similar orbitals.", "spin_orbit_coupling": "Its shift is that of self-consistent two-component PBE0, in a triple-zeta basis with spin–orbit core potentials on heavy atoms. A light degenerate radical has its first-order lowering instead, and a free F, Cl or Br atom has its hydride's shift plus that lowering (an atom's from the DFT code's built-in PBE atom)."}, "check_against_measurements": "This reaction counts as unchecked, as the check had too few cases like it. On 16 measured enthalpies of reductive elimination (of H2, CH4, SiH4 or a halogen, mostly from groups 13 and 14), ωB97M-V is off by a mean of 11 kJ/mol (3.7%), and passes the marks that were set beforehand.", "check_of_the_search": "Of 139 random reactions that were searched again, with 2.5 times the effort and other random starts, 0 of 263 species and 2 of 32 saddles came out over 4 kJ/mol lower. The largest fall in a barrier was 41 kJ/mol (13%). The reaction enthalpies moved by a mean of 0.1 kJ/mol (0.04%). That leaves out 1 whose repeat hadn't ended.", "doubts": ["Some of these results are doubtful; see the notes after them."], "products_less_reactants": {"enthalpy_at_298_K_kJ_per_mol": {"ωB97M-V": 174.3, "PBE0-D3(BJ)": 191.7, "r²SCAN-D4": 212.8, "ωB97M(2)": 203.9, "CCSD(T)": 199.0}, "agreement": "The 5 values agree on its sign. They span 38 kJ/mol, or 22% of ωB97M-V's.", "its_parts_kJ_per_mol": {"ωB97M-V electronic energy": 176.8, "spin–orbit shift": 1.1, "PBE0-D3(BJ) zero-point energy": -5.0, "heating to 298 K": 1.5}, "PBE0-D3(BJ)_entropy_at_298_K_J_per_mol_K": 153, "ωB97M-V_Gibbs_energy_at_1_bar_kJ_per_mol": {"298 K": 129, "500 K": 96, "700 K": 64}, "D3(BJ)_dispersion's_part_of_PBE0's_value_kJ_per_mol": 13.7}, "barrier": {"path": "One step, in the reactant's spin, in which a hydrogen moves from the centre to the ligand, which leaves. No other mechanism was searched, and one may be faster. No saddle in the product's spin was searched, nor the crossing to it, so the real rate may be higher or lower by powers of ten.", "search": "It's the lowest found in 16 tries with the learned potential OrbMol-v2, refined in ωB97M-V. It was followed downhill to both sides in ωB97M-V too.", "check_against_measurements": "This reaction counts as unchecked, as the check had too few cases like it. A check on 9 measured activation energies (of β-hydride elimination from alkyls of B, Al and Ga, and of the decay of SiH4, Si2H6 and GeH4) missed its marks, as only 5 gave a saddle in PBE0. With ωB97M-V added for such saddles, 9 of the same cases give one, and ωB97M-V is off by a mean of 10 kJ/mol (6.3%), and most on Si2H6, whose saddle lies under its products. Its changes between like molecules are 83% off, and too few are clear for a verdict.", "notes": ["PBE0-D3(BJ) gave no saddle here that could be followed down to both sides, so for this barrier the structures and vibrations of the saddle and the reactants are ωB97M-V's.", "The saddle is a triplet, and leads to products of that spin or to their complex. Reaching the quintet product needs a change of spin, and a saddle in that spin may lie lower."], "from_the_separate_reactants_to_the_saddle_without_tunnelling": {"enthalpy_at_298_K_kJ_per_mol": {"ωB97M-V": 217.6, "PBE0-D3(BJ)": 235.9, "r²SCAN-D4": 254.6, "ωB97M(2)": 249.3, "CCSD(T)": 263.5}, "agreement": "The 5 values agree on its sign. They span 46 kJ/mol, or 21% of ωB97M-V's.", "its_parts_kJ_per_mol": {"ωB97M-V electronic energy": 221.2, "spin–orbit shift": 0.2, "ωB97M-V zero-point energy": -5.0, "heating to 298 K": 1.1}, "ωB97M-V_entropy_at_298_K_J_per_mol_K": 24, "ωB97M-V_Gibbs_energy_at_1_bar_kJ_per_mol": {"298 K": 210, "500 K": 206, "700 K": 203}, "D3(BJ)_dispersion's_part_of_PBE0's_value_kJ_per_mol": 1.0}, "saddle_in_ωB97M-V_with_PBE0's_charges_and_orders": {"imaginary_wavenumber_cm⁻¹": 582, "breaking": [{"bond": "Mo–H", "length_Å": 2.528, "order": 0.12}, {"bond": "Mo–I", "length_Å": 2.762, "order": 0.59}], "forming": [{"bond": "I–H", "length_Å": 1.643, "order": 0.86}], "moving_hydrogen's_intrinsic_charge_e": 0.08, "centre's_intrinsic_charge_e": 0.59, "atoms_Å": "Mo 0.000 0.000 0.000; H 0.749 -1.820 -1.587; I 0.458 -0.607 -2.656; I 2.465 0.583 0.769; I -2.555 -0.628 0.270"}}, "rates": {"method": "Transition-state theory for this one path, with no tunnelling or recrossing. It's capped where the step or its reverse would outrun the collisions of hard spheres 5 Å across. No saddle in the product's spin was searched, nor the crossing to it, so the real rate may be higher or lower by powers of ten. It's the forward rate alone, in the high-pressure limit, so a small molecule at a reactor's pressure can be far slower, and a surface far faster. The rates aren't checked against measurements, and an error of 10 kJ/mol changes one 8-fold at 300 °C. The methods share their entropies, whose error can be tenfold too, and isn't in the spread.", "200 °C": {"log10_of_the_rate_per_s": {"ωB97M-V": -9.8, "PBE0-D3(BJ)": -11.9, "r²SCAN-D4": -13.9, "ωB97M(2)": -13.3, "CCSD(T)": -14.9}, "spread_across_methods_in_powers_of_ten": 5.1, "in_ωB97M-V": {"set_by": "the saddle", "ΔH_kJ_per_mol": 217, "log10_of_the_prefactor_of_exp(−ΔH/RT)_per_s": 14.1}}, "300 °C": {"log10_of_the_rate_per_s": {"ωB97M-V": -5.6, "PBE0-D3(BJ)": -7.3, "r²SCAN-D4": -9.0, "ωB97M(2)": -8.5, "CCSD(T)": -9.8}, "spread_across_methods_in_powers_of_ten": 4.2, "in_ωB97M-V": {"set_by": "the saddle", "ΔH_kJ_per_mol": 216, "log10_of_the_prefactor_of_exp(−ΔH/RT)_per_s": 14.1}}, "400 °C": {"log10_of_the_rate_per_s": {"ωB97M-V": -2.7, "PBE0-D3(BJ)": -4.1, "r²SCAN-D4": -5.5, "ωB97M(2)": -5.1, "CCSD(T)": -6.2}, "spread_across_methods_in_powers_of_ten": 3.6, "in_ωB97M-V": {"set_by": "the saddle", "ΔH_kJ_per_mol": 215, "log10_of_the_prefactor_of_exp(−ΔH/RT)_per_s": 14.1}}}, "species": [{"species": "MoHI3", "name": "hydridotriiodomolybdenum", "formula": "HI3Mo", "spin": "triplet", "⟨S²⟩_in_ωB97M-V": 2.026, "spins_tried": ["singlet", "triplet"], "electronic_energies_of_other_low_spins_over_this_one_kJ_per_mol": {"broken-symmetry singlet (a mixture of spins, with ⟨S²⟩ = 1.00 in ωB97M-V)": {"ωB97M-V": 35.3, "PBE0-D3(BJ)": 35.5, "r²SCAN-D4": 36.8, "ωB97M(2)": 32.6}}, "starts_relaxed": {"by the learned potential": 22, "by DFT, until clearly higher": 10}, "in_PBE0-D3(BJ)": {"bonds_to_the_centre": [{"ligand": "H", "count": 1, "distances_Å": {"Mo–H": 1.65}, "bond_order": 0.89, "relaxed_force_constant_N_per_m": 230, "ligand's_intrinsic_charge_e": -0.11}, {"ligand": "I", "count": 3, "distances_Å": {"Mo–I": 2.563}, "bond_order": 1.09, "relaxed_force_constant_N_per_m": 192, "ligand's_intrinsic_charge_e": -0.19}], "angles_degrees": {"H–Mo–I": [97], "I–Mo–I": [118]}, "centre's_charge_e": {"intrinsic": 0.67, "Bader": 1.26}, "centre's_intrinsic_spin_population": 2.0, "dipole_moment_D": 0.55, "highest_filled_level_eV": -6.84, "orbital_gap_eV": 3.12, "zero_point_energy_kJ_per_mol": 21.9, "entropy_at_298_K_J_per_mol_K": 403, "strongest_harmonic_infrared_bands_[cm⁻¹,km/mol]": [[274, 59], [400, 57], [2001, 33]], "atoms_Å": "Mo 0.000 0.000 0.000; H 0.396 -1.599 0.091; I 0.245 0.258 -2.538; I 1.877 0.888 1.503; I -2.361 -0.188 0.980"}}, {"species": "MoI2", "name": "molybdenum diiodide", "formula": "I2Mo", "spin": "quintet", "⟨S²⟩_in_ωB97M-V": 6.033, "spins_tried": ["singlet", "triplet", "quintet"], "starts_relaxed": {"by the learned potential": 26, "by DFT, until clearly higher": 9}, "in_PBE0-D3(BJ)": {"bonds_to_the_centre": [{"ligand": "I", "count": 2, "distances_Å": {"Mo–I": 2.604}, "bond_order": 1.01, "relaxed_force_constant_N_per_m": 169, "ligand's_intrinsic_charge_e": -0.33}], "angles_degrees": {"I–Mo–I": [127]}, "centre's_charge_e": {"intrinsic": 0.65, "Bader": 0.9}, "centre's_intrinsic_spin_population": 4.04, "dipole_moment_D": 2.48, "highest_filled_level_eV": -6.49, "orbital_gap_eV": 2.66, "zero_point_energy_kJ_per_mol": 2.9, "entropy_at_298_K_J_per_mol_K": 350, "strongest_harmonic_infrared_bands_[cm⁻¹,km/mol]": [[194, 6], [260, 45]], "atoms_Å": "Mo 0.000 0.000 0.000; I 2.487 -0.024 0.770; I -1.118 1.745 -1.576"}}, {"species": "HI", "name": "hydrogen iodide", "formula": "HI", "smiles": "I", "spin": "singlet"}], "notes_on_the_results": {"doubts": ["ωB97M-V's barrier is 46 kJ/mol below CCSD(T)'s 267 (both electronic), so the main value is unsure.", "In ωB97M-V, the saddle is a mixture of spins (⟨S²⟩ is 2.76, against 2.00 for a pure triplet), and its energy isn't corrected for that.", "The DFT code warned of the saddle in CCSD(T) (excited root, large singles, other roots, reference not lowest), so that method's value is less sure."]}, "run_times": ["search over shapes, conformers and spins, with the learned potential OrbMol-v2, 3 runs (2 to 5 atoms): 10 to 24 s each on 4 vCPUs (AMD EPYC).", "PBE0-D3(BJ) relaxations and vibrations, in the DFT code (5 atoms): 4,170 s on 8 vCPUs (AMD EPYC).", "single points in four functionals, with PBE0's charges and bond orders, in the DFT code, 4 runs (5 atoms): 119 to 290 s each on 8 vCPUs (AMD EPYC).", "PBE0-D3(BJ) relaxations and vibrations, in the DFT code, 2 runs (2 to 3 atoms): 9 to 2,644 s each on 4 vCPUs (AMD EPYC).", "single points in four functionals, with PBE0's charges and bond orders, in the DFT code, 2 runs (2 to 3 atoms): 8 to 114 s each on 4 vCPUs (AMD EPYC).", "PBE0 single points without and with spin–orbit coupling, in the DFT code, 5 runs (2 to 5 atoms): 3 to 207 s each on 4 vCPUs (AMD EPYC).", "CCSD(T) in a triple-zeta basis, and MP2 in a quadruple-zeta one, in the DFT code, 4 runs (5 atoms): 653 to 5,505 s each on 16 vCPUs (AMD EPYC, Intel Xeon).", "CCSD(T) in a triple-zeta basis, and MP2 in a quadruple-zeta one, in the DFT code (3 atoms): 127 s on 8 vCPUs (AMD EPYC).", "CCSD(T) in a triple-zeta basis, and MP2 in a quadruple-zeta one, in the DFT code (2 atoms): 3 s on 4 vCPUs (AMD EPYC).", "search for the saddle point, with the learned potential OrbMol-v2 (5 atoms): 54 s on 4 vCPUs (AMD EPYC).", "PBE0-D3(BJ) saddle search and vibrations, in the DFT code (5 atoms): 1,026 s on 8 vCPUs (AMD EPYC).", "ωB97M-V saddle search, relaxations and vibrations, in the DFT code (5 atoms): 5,110 s on 8 vCPUs (AMD EPYC)."]}